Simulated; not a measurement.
{"material": "amorphous Ge₂₈Te₇₂", "family": "selector and phase-change alloys", "design": {"base": "Te", "second": "Ge", "second_percent": 28, "third": null, "third_percent": 0, "fourth": null, "fourth_percent": 0}, "nominal_atomic_percent": {"Ge": 28.0, "Te": 72.0}, "method": "One cell of this glass, which learned potentials quenched from the melt and DFT then relaxed. One cell's values scatter about the glass's. The melts were cooled under a load, which was chosen to bring six trial glasses near their measured densities. So fast a quench leaves more disorder than a real glass has, and the composition may really crystallise or unmix. VASP then calculated the cells in r²SCAN+rVV10 at one k-point, without spin. A cell counts as relaxed if no force is over 0.15 eV/Å. A learned potential proposes how the ions follow a strain or a field, and directions in which it slides are pinned. That can leave one cell's modulus a fifth too high. The moduli are Voigt's averages, an upper bound. Neighbours are counted within 0.4 Å of the sum of their covalent radii but not across four-membered rings, and their means are over the atoms. The mean bond length averages each kind of bond's median. The formation energy is from the elements' crystals and molecules, whose runs had their own cutoff and k-meshes, with no correction. The electrons' responses are plain r²SCAN's. The spectrum is of independent electrons on a finer mesh, with the empty bands raised by HSE06's shift. Tauc's line is fitted where α is 100,000 to 400,000 per cm. The index is at 1550 nm, from that spectrum alone. The index leaves out the defects' absorption, below the Tauc gap or under 0.25 eV in r²SCAN. A nearly gapless cell's index can be a fifth from the others'.", "check_against_measurements": {"summary": "Against measurements on chalcogenide films and glasses, this method's mean error, and its root-mean-square error in a change, were: density 3% low and 4% (32 cases, and 1 with no value); Young's modulus 14% low and 20% (32 cases); index 7% high and 11% (18 cases); dielectric constant κ 4% high and 24% (8 cases, and 2 with no value); Tauc gap 22% low and 29% (27 cases). Over amorphous materials of all sorts, they were 1% high and 2% for 50 bond lengths, and 1% high and 13% for 53 coordination numbers. Between like materials the Tauc gap did no better than predicting no change. There were too few cases to judge dielectric constant κ. No formation energy or thermal conductivity was compared.", "properties": {"density": {"bar": "met", "least_change_taken_as_resolved": "10%"}, "Young's modulus": {"bar": "missed, with an error in a change of 20%, against a bar of 13% and 44% for predicting no change", "least_change_taken_as_resolved": "22%"}, "refractive index": {"bar": "missed, with an error in a change of 11%, against a bar of 3.5% and 22% for predicting no change", "least_change_taken_as_resolved": "13%"}, "mean bond length": {"bar": "missed, with an error in a change of 2.7% among films, against a bar of 2% and 22% for predicting no change", "least_change_taken_as_resolved": "4%"}, "mean coordination number": {"bar": "missed, with an error in a change of 13% (15% among films), against a bar of 10% and 69% for predicting no change", "least_change_taken_as_resolved": "17%"}}, "failed": {"Tauc gap, between like materials": "an error in a change of 29%, against a bar of 9% and 24% for predicting no change"}}, "atoms_in_the_cell": {"Ge": 28, "Te": 72}, "density_g_per_cm3": 5.316, "youngs_modulus_gpa": 17.636, "mean_coordination": 2.56, "mean_bond_length_angstrom": 2.663, "formation_energy_ev_per_atom": 0.059, "bulk_modulus_gpa": 14.084, "shear_modulus_gpa": 6.829, "failures": [], "structure_from_the_learned_potential": {"cubic_cell_side_angstrom": 15.089, "positions_angstrom": {"Ge": [[8.387, 5.522, 13.221], [5.071, 6.708, 9.078], [11.195, 0.105, 9.526], [2.903, 11.943, 2.589], [4.901, 13.495, 5.343], [0.386, 11.533, 11.449], [4.551, 3.504, 4.618], [4.943, 2.768, 8.357], [0.673, 14.26, 5.076], [3.057, 4.995, 1.513], [3.295, 8.845, 0.766], [9.338, 8.592, 4.681], [14.785, 8.33, 12.727], [9.325, 11.34, 2.026], [5.856, 2.732, 0.731], [8.221, 13.335, 11.193], [12.138, 6.225, 13.999], [13.899, 12.39, 9.752], [12.422, 6.981, 6.369], [12.061, 5.4, 10.463], [0.539, 1.995, 10.779], [9.558, 4.531, 5.293], [0.566, 10.854, 6.824], [4.341, 4.583, 11.763], [6.692, 11.477, 8.606], [2.847, 4.065, 7.976], [12.434, 0.437, 3.034], [12.773, 3.093, 7.531]], "Te": [[4.607, 0.48, 9.561], [13.703, 5.947, 8.363], [3.199, 1.537, 3.476], [1.792, 14.011, 14.377], [3.963, 9.167, 8.114], [3.306, 1.925, 11.583], [11.814, 11.062, 6.305], [5.553, 4.847, 2.551], [8.026, 10.895, 4.266], [8.082, 7.739, 11.819], [8.84, 2.581, 3.686], [0.171, 4.553, 11.902], [5.327, 7.572, 11.633], [4.017, 10.491, 14.016], [11.959, 5.142, 4.534], [11.233, 2.69, 2.32], [14.159, 10.861, 13.545], [1.305, 9.967, 2.015], [1.966, 13.599, 11.664], [3.462, 5.519, 5.908], [7.821, 6.466, 5.053], [8.637, 0.468, 9.879], [2.084, 12.441, 8.273], [1.474, 14.096, 2.52], [9.453, 13.41, 13.493], [9.526, 2.283, 14.344], [6.59, 9.319, 7.193], [7.273, 8.12, 1.16], [2.523, 5.903, 9.748], [5.731, 13.309, 11.949], [12.459, 2.317, 10.161], [9.556, 5.806, 9.32], [13.055, 3.806, 13.491], [14.129, 8.159, 4.746], [0.999, 9.255, 10.373], [9.885, 6.104, 0.192], [13.531, 10.13, 8.406], [7.629, 0.317, 14.163], [5.058, 8.69, 2.691], [9.92, 3.521, 7.715], [14.849, 0.82, 14.652], [1.22, 5.415, 3.308], [10.377, 8.636, 7.156], [3.202, 0.35, 6.041], [6.388, 13.887, 3.297], [9.48, 3.618, 11.882], [14.365, 1.395, 4.432], [14.301, 11.97, 4.833], [12.084, 7.818, 11.929], [2.682, 6.652, 14.628], [9.549, 13.915, 1.826], [3.581, 11.29, 5.007], [10.74, 14.067, 4.386], [12.74, 14.45, 0.61], [11.82, 10.658, 2.131], [8.977, 11.316, 9.785], [14.571, 4.626, 1.263], [0.82, 2.493, 8.058], [14.873, 14.163, 8.108], [8.083, 10.447, 15.004], [11.966, 13.303, 11.17], [11.291, 8.06, 2.956], [6.628, 13.748, 7.316], [1.384, 8.433, 6.229], [6.35, 4.117, 10.032], [4.977, 12.246, 1.009], [13.821, 7.244, 0.628], [6.032, 4.844, 14.097], [12.056, 0.164, 7.071], [6.45, 2.61, 6.203], [4.768, 11.2, 10.333], [3.121, 2.669, 0.341]]}}, "structure_relaxed_by_dft": {"cubic_cell_side_angstrom": 15.19, "positions_angstrom": {"Ge": [[8.436, 5.551, 13.317], [5.166, 6.854, 9.056], [11.266, 0.133, 9.678], [2.906, 12.056, 2.597], [4.891, 13.674, 5.324], [0.444, 11.661, 11.57], [4.517, 3.476, 4.506], [4.954, 2.806, 8.337], [0.594, 14.353, 4.987], [3.163, 5.061, 1.482], [3.418, 8.919, 0.739], [9.498, 8.508, 4.741], [14.907, 8.442, 12.825], [9.469, 11.265, 2.048], [5.824, 2.661, 0.536], [8.265, 13.469, 11.322], [12.253, 6.353, 14.06], [14.026, 12.515, 9.871], [12.548, 6.916, 6.4], [12.134, 5.46, 10.581], [0.632, 2.08, 10.873], [9.607, 4.522, 5.385], [0.609, 10.965, 6.846], [4.459, 4.732, 11.732], [6.677, 11.696, 8.666], [2.863, 4.098, 7.953], [12.372, 0.354, 3.074], [12.935, 3.057, 7.633]], "Te": [[4.664, 0.526, 9.538], [13.808, 5.852, 8.417], [3.037, 1.55, 3.412], [1.842, 14.273, 14.444], [3.917, 9.319, 8.201], [3.38, 2.027, 11.564], [11.836, 11.019, 6.49], [5.713, 4.709, 2.436], [8.231, 10.77, 4.325], [8.128, 7.789, 11.926], [8.874, 2.506, 3.863], [0.276, 4.617, 12.017], [5.381, 7.687, 11.665], [4.158, 10.571, 14.117], [11.986, 5.113, 4.498], [11.178, 2.631, 2.363], [14.421, 10.977, 13.717], [1.432, 9.967, 2.077], [1.989, 13.762, 11.763], [3.588, 5.528, 5.881], [7.88, 6.479, 5.222], [8.701, 0.513, 10.037], [2.074, 12.526, 8.373], [1.312, 14.118, 2.447], [9.484, 13.474, 13.628], [9.514, 2.295, 14.455], [6.513, 9.541, 7.234], [7.359, 8.034, 1.201], [2.637, 5.936, 9.742], [5.78, 13.484, 12.076], [12.516, 2.369, 10.283], [9.662, 5.812, 9.374], [13.181, 3.944, 13.525], [14.248, 8.151, 4.818], [1.145, 9.357, 10.565], [10.008, 6.095, 0.168], [13.7, 10.213, 8.482], [7.629, 0.289, 14.393], [5.11, 8.628, 2.688], [10.046, 3.516, 7.817], [14.816, 0.785, 14.747], [1.315, 5.494, 3.302], [10.525, 8.617, 7.258], [2.984, 0.288, 6.016], [6.266, 14.241, 3.28], [9.506, 3.616, 11.983], [14.306, 1.33, 4.497], [14.438, 12.041, 4.859], [12.175, 7.939, 11.971], [2.744, 6.736, 14.704], [9.54, 13.856, 1.897], [3.647, 11.423, 5.009], [10.691, 14.12, 4.47], [12.691, 14.524, 0.627], [11.981, 10.643, 2.139], [8.992, 11.495, 9.812], [14.734, 4.74, 1.284], [0.826, 2.515, 8.14], [14.939, 14.291, 8.182], [8.16, 10.372, 15.173], [12.1, 13.441, 11.328], [11.426, 8.024, 2.945], [6.62, 13.959, 7.305], [1.383, 8.514, 6.337], [6.411, 4.217, 9.946], [4.941, 12.465, 0.996], [13.959, 7.342, 0.641], [6.034, 4.903, 14.168], [12.098, 0.107, 7.207], [6.3, 2.371, 6.093], [4.788, 11.393, 10.443], [3.052, 2.706, 0.355]]}}, "run_times": ["melt and quench on a learned NEP in LAMMPS, and an anneal on PET-MAD-S 1.6, 6 runs (100 atoms): 1,049 to 1,084 s each on 4 vCPUs (AMD EPYC).", "r²SCAN+rVV10 relaxation in VASP, 6 runs (100 atoms): 539 to 1,842 s each on 16 vCPUs (AMD EPYC, Intel Xeon).", "r²SCAN response to a field in VASP, 3 runs (100 atoms): 1,790 to 3,876 s each on 16 vCPUs (AMD EPYC, Intel Xeon).", "r²SCAN+rVV10 force constants in VASP, 3 runs (100 atoms): 536 to 928 s each on 16 vCPUs (AMD EPYC).", "r²SCAN+rVV10 elastic constants in VASP, 6 runs (100 atoms): 1,263 to 1,874 s each on 16 vCPUs (AMD EPYC, Intel Xeon).", "HSE06 levels in VASP, 4 runs (100 atoms): 171 to 258 s each on 16 vCPUs (Intel Xeon).", "r²SCAN optical spectrum in VASP, 4 runs (100 atoms): 585 to 1,044 s each on 16 vCPUs (AMD EPYC, Intel Xeon).", "r²SCAN response to a field in VASP, with no result: 316 s on 16 vCPUs (AMD EPYC)."]}